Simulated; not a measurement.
{"material": "amorphous Sb₁₇Ge₅Se₇₈", "nominal_atomic_percent": {"Ge": 5.0, "Sb": 17.0, "Se": 78.0}, "how_its_cells_were_made": "A learned potential (a NEP) cooled 6 melts of about 100 atoms (starting temperature 1200 K) at 0.7 K/ps, under 0.3 GPa, and another, PET-MAD, annealed them. VASP, in r²SCAN+rVV10 without spin, then relaxed each glass's atoms and volume at 0 K. The melts were cooled under a load, which was chosen to bring six trial glasses near their measured densities. So fast a quench leaves more disorder than a real glass has, and the composition may really crystallise or unmix.", "cells": 6, "density": {"method": "The volume that VASP's r²SCAN+rVV10 gave after the learned potential's quench.", "known_error": "It was about 4% under the measured density in 32 chalcogenide glasses and films.", "g_per_cm3": 4.64}, "thermal_conductivity": {"method": "Calculated by the harmonic theory of Allen and Feldman, in r²SCAN+rVV10 without spin, by our plane-wave PAW DFT code. That relaxed each cell's atoms again at its volume, to 0.003 eV/Å, and found its force constants by perturbation theory, at 300 eV and Γ. They were interpolated to 4×4×4 wavevectors, with the long-ranged forces of the Born charges. Those forces are left out in cells 1, 3, 4 and 6, where the filled and empty levels at that k-point, which may be a defect's, lie within 0.5 eV, and the levels there are smeared by 0.05 eV. A mode's diffusivity sums its couplings to the others by the heat flux, and we gave that sum's delta function a Gaussian's standard deviation of 0.32 to 0.35 meV, which is four spacings of the lower half of the modes. The modes have Bose–Einstein statistics, and the structure is frozen at every temperature. Anharmonicity, the long free paths of sound waves, any electrons' heat and a film's interfaces are left out.", "known_error": "It usually reads low, and it failed its check on changes. For about 35 chalcogenide glasses and films at room temperature, it gave a median of about 0.75 of the measured value, and 0.6 to 1.15 for eight in ten. Most bulk selenides read about 0.7, as did Ge₂Sb₂Te₅, the best-measured film, while one laboratory's films and two Te-rich glasses mostly read high. It followed the changes among bulk Ge–Ga–Se glasses, but among like tellurides it did worse than assuming none. Other temperatures are unchecked, and many such glasses soften or crystallise below 600 K.", "numerical_tests": "In tests on about ten chalcogenide cells, another k-point moved the value at 300 K by up to 4%, and the recommended 500 eV by about 1% at most. Leaving out the Born charges' forces lowered it by 2 to 6%. VASP's force constants, with our own sum, gave 7% more in one cell. Twice the atoms moved GeSe₂'s by −1 ± 3%.", "cautions": ["Some of these results are doubtful; see the notes after them."], "at_300_k_w_per_m_k": 0.137, "its_standard_error_over_the_cells": 0.003, "by_cell_at_300_k_w_per_m_k": {"1": 0.129, "2": 0.134, "3": 0.14, "4": 0.141, "5": 0.149, "6": 0.128}, "thermal_diffusivity_at_300_k_mm2_per_s": 0.106, "by_temperature_w_per_m_k": {"100 K": 0.127, "150 K": 0.133, "200 K": 0.135, "250 K": 0.136, "300 K": 0.137, "400 K": 0.137, "500 K": 0.138, "600 K": 0.138}, "notes_on_the_results": {"cautions": ["In cells 2, 3, 4, 5 and 6, some interpolated modes away from Γ are imaginary, and are left out."]}}, "minimum_thermal_conductivity": {"method": "Cahill and Pohl's formula, for comparison, with the speeds of sound from Voigt's averages of VASP's r²SCAN+rVV10 elastic constants. For those a learned potential proposed how the ions follow a strain.", "known_error": "It reads high. For about 35 chalcogenides, the value at 300 K was a median 1.3 times the measured one, and 1.1 to 2.1 for eight in ten. Such cells' Young's moduli average about 14% under the measured ones, so the speeds are probably a little low.", "longitudinal_and_transverse_speeds_km_per_s": [2.03, 1.07], "at_300_k_w_per_m_k": 0.23, "at_high_temperature_w_per_m_k": 0.24}, "thermodynamics": {"method": "Our harmonic sums over the same r²SCAN+rVV10 modes of our DFT code, at constant volume.", "known_error": "They weren't checked against measurements. They leave out anharmonicity, expansion, the glass transition and the configurational entropy.", "heat_capacity_j_per_g_k": {"100 K": 0.214, "150 K": 0.248, "200 K": 0.265, "250 K": 0.273, "300 K": 0.278, "400 K": 0.283, "500 K": 0.286, "600 K": 0.287}, "vibrational_entropy_at_300_k_j_per_k_and_mole_of_atoms": 44.4, "zero_point_energy_mev_per_atom": 23.7}, "vibrations": {"method": "Our sums over the same harmonic r²SCAN+rVV10 modes and Allen–Feldman diffusivities of our DFT code, with the cells pooled. A participation ratio is 1 where all atoms share a mode's energy equally.", "known_error": "They weren't checked against measurements. In four cells of various glasses, VASP's wavenumbers agreed within about 5 cm⁻¹ (root mean square). So small a cell describes the lowest band poorly, and overstates a localised mode's participation ratio.", "columns": ["per cent of the modes", "their mean diffusivity in mm²/s", "per cent of the conductivity at 300 K", "their mean participation ratio at Γ", "per cent of the infrared intensity at Γ, by the Born charges of cells 2 and 5"], "by_wavenumber_per_cm": {"0 to 20": [3.6, 0.418, 14.9, 0.41, 0.8], "20 to 40": [10.5, 0.261, 27.0, 0.49, 2.4], "40 to 60": [12.2, 0.178, 21.3, 0.47, 3.4], "60 to 80": [12.0, 0.13, 15.1, 0.44, 5.8], "80 to 100": [10.7, 0.096, 9.9, 0.38, 5.9], "100 to 120": [8.2, 0.06, 4.8, 0.3, 6.5], "120 to 140": [5.2, 0.031, 1.5, 0.17, 7.6], "140 to 160": [1.5, 0.016, 0.2, 0.07, 4.8], "160 to 180": [3.1, 0.019, 0.6, 0.08, 9.7], "180 to 200": [6.6, 0.026, 1.6, 0.14, 15.9], "200 to 220": [7.4, 0.023, 1.5, 0.14, 13.1], "220 to 240": [5.5, 0.016, 0.8, 0.1, 7.6], "240 to 260": [5.2, 0.009, 0.4, 0.08, 4.1], "260 to 280": [5.5, 0.007, 0.3, 0.06, 4.0], "280 to 300": [2.2, 0.004, 0.1, 0.04, 6.7], "300 to 320": [0.4, 0.002, 0.0, 0.03, 1.7], "320 to 340": [0.1, 0.0, 0.0, 0.02, 0.0]}}, "run_times": ["r²SCAN+rVV10 relaxation, perturbation theory and Allen–Feldman sums in our DFT code, 4 runs (97 to 104 atoms): 610 to 2,987 s each on 16 vCPUs (AMD EPYC).", "r²SCAN+rVV10 relaxation, perturbation theory with a field and Allen–Feldman sums in our DFT code, 2 runs (97 to 103 atoms): 1,502 to 3,326 s each on 16 vCPUs (AMD EPYC)."]}